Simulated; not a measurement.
{"formula": "Cs2TlSbF6", "space_group": "R3", "property": "refractive index and optical absorption", "method": {"name": "r²SCAN with spin–orbit coupling, by independent particles, with the shift that would give HSE06's gap without the coupling, and without excitons, local fields or phonons", "program": "dft", "known_error": "In our tests it missed 15 measured gaps of compounds of Tl, Pb or Bi by 0.4 eV on average, mostly too low, and eight refractive indices were 4% too high."}, "notes": ["Each transition is smeared by 0.1 eV, which limits how well an onset is placed.", "In our tests on five halides of Tl or Pb, HSE06's gap with the coupling was 0.4 to 1.0 eV narrower than the measured one.", "The remaining notes are on the crystal's structure and ground state.", "Without spin–orbit coupling, the gap in r²SCAN of a halide of Tl or Pb is typically about 10% too narrow.", "With spin–orbit coupling a gap in r²SCAN is usually too narrow, so it needn't be nearer the real one than the gap without."], "structure": {"cell": {"a": 6.992, "c": 15.861}, "sites": [["Cs", "3a", 0, 0, 0], ["Cs", "3a", 0, 0, 0.4967], ["Tl", "3a", 0, 0, 0.2433], ["Sb", "3a", 0, 0, 0.7585], ["F", "9b", 0.1033, 0.3609, 0.8086], ["F", "9b", 0.1542, 0.7346, 0.3439]], "relaxed_in": "r²SCAN", "starting_structure": "a calculated one from the Alexandria database"}, "values": {"refractive_index_at_long_wavelengths": 1.68, "electronic_permittivity": 2.81, "refractive_index_at_589_nm": 1.71, "refractive_index_at_589_nm_by_polarisation": {"across c": 1.72, "along c": 1.69}, "birefringence_at_long_wavelengths": 0.022, "birefringence_at_589_nm": 0.028, "abbe_number": 28, "onset_of_direct_absorption_at_1_per_μm_eV": 4.51, "onset_above_band_gap_eV": 0.03, "onset_of_direct_absorption_at_10_per_μm_eV": 5.03, "direct_absorption_at_589_nm_per_μm": 0, "efficiency_of_an_ideal_solar_cell_0.5_μm_thick_by_direct_absorption_percent": 0.0}, "ground_state": {"method": "r²SCAN", "program": "dft", "energy_above_hull_meV_per_atom": 55, "magnetic_order": "none"}, "notes_on_the_results": {"notes": ["Every transition is moved up by 0.68 eV, which without the coupling would make the least direct gap 4.99 eV, as in HSE06. The coupling narrows r²SCAN's least direct gap by 0.48 eV, to 3.83 eV, which the shift makes 4.51 eV. It narrows r²SCAN's band gap by 0.42 eV, and the same change turns the 4.89 eV in HSE06 into 4.48 eV.", "The polarisations' onsets lie close together: their spread, from where one reaches 1 per μm to where all do, is 0.05 eV.", "Up to 12 eV, the mean ε₂, smoothed by 0.1 eV, has peaks of 3.1 at 6.2 eV and 2.0 at 8.4 eV.", "Without the coupling, by the same functional and shift, absorption would reach 1 per μm at 4.99 eV, which is 0.10 eV above its band gap of 4.89 eV; the spread between polarisations would be 0.12 eV; the index at 589 nm would be 1.70; the Abbe number would be 30.4; a film's efficiency would be 0.0%."]}, "run_times": {"this_property": ["r²SCAN single point (10 atoms, 50 k-points): 9 s on 4 vCPUs (Intel Xeon).", "HSE06 single point with band energies (10 atoms, 3×3×3 k-mesh, bands at 1 k-point): 13 s on 16 vCPUs (Intel Xeon).", "r²SCAN+SOC single point with band energies (10 atoms, 50 k-points, with a search for the band edges over many further k-points): 16 s on 16 vCPUs (Intel Xeon).", "r²SCAN+SOC single point with independent-particle optics (10 atoms, 98 k-points, 2,646-point k-mesh for the optics, 174 bands): 10 min on 16 vCPUs (Intel Xeon).", "r²SCAN single point with independent-particle optics (10 atoms, 98 k-points, 2,646-point k-mesh for the optics, 87 bands): 91 s on 16 vCPUs (Intel Xeon).", "r²SCAN single point with independent-particle optics (10 atoms, 80 k-points, 87 bands, k·p interpolation between the k-points): 56 s on 4 vCPUs (Intel Xeon).", "Together these used 3.3 vCPU-hours."]}}